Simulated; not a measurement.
{"formula": "CdZnSe2", "space_group": "P-4m2", "property": "point defect", "of": {"defect": "Zn vacancy"}, "method": {"name": "HSE06 supercell at one k-point, with the atoms held where r²SCAN+rVV10 left them after a search in PBEsol, and corrected for its size", "program": "VASP 6.6.1, with our DFT code for the band gap and the permittivities, and pydefect 0.10.1 for the correction", "known_error": "This sort of defect wasn't checked systematically, but donors' levels deeper than 0.1 eV were 0.3 eV from measured ones on average, and anion vacancies' 0.5 eV; it binds localised holes less deeply than our study in r²SCAN, by up to 2 eV in the widest gaps."}, "notes": ["Charges from +4 to −2 were calculated, in a supercell of 48 atoms whose images lie 11.0 Å apart. There, at one mean-value k-point, away from Γ, VASP relaxed 41 defect structures with PBEsol, and then, with r²SCAN+rVV10, the best at each charge that the defect held. A relaxation stops, often at its first step in the second functional, once it is predicted to gain under 4 meV more in the first or 8 meV in the second, and that gain is counted. One that runs out of steps may have up to 50 meV left. The size correction (after Kumagai and Oba) uses a static permittivity of 9.6 to 9.8 by axis.", "At a charge of 0 or above, the vacancy's holes can bond the anions around it in many ways. So further starting structures brought those anions together, or moved one towards the empty site. The most promising new structures, if any, were also relaxed in r²SCAN+rVV10, and count where it finds them clearly lower. A still lower one isn't ruled out.", "The remaining notes are on the crystal's structure and ground state.", "The gap in r²SCAN+rVV10 is typically 20 to 30% too narrow, by our tests."], "caution": "Some of these results are doubtful; see the notes after them.", "values": {"host_band_gap_eV": 1.84, "stable_charges": [2, 0, -2], "further_charges_may_be_stable": true, "transition_levels": [{"charges": "+2/0", "above_valence_band_eV": 0.37, "below_conduction_band_eV": 1.47}, {"charges": "0/-2", "above_valence_band_eV": 0.72, "below_conduction_band_eV": 1.12}]}, "structure": {"cell": {"a": 4.125, "c": 5.939}, "sites": [["Cd", "1a", 0, 0, 0], ["Zn", "1c", 0.5, 0.5, 0.5], ["Se", "2g", 0, 0.5, 0.2739]], "relaxed_in": "r²SCAN+rVV10", "starting_structure": "a calculated one from the Materials Project"}, "ground_state": {"method": "r²SCAN+rVV10", "program": "our DFT code", "energy_above_hull_meV_per_atom": 14, "magnetic_order": "none"}, "notes_on_the_results": {"notes": ["VASP then ran HSE06 on seven of the defect's structures and on the perfect cell, with the atoms held. Those are the states that were stable in r²SCAN or might become so, and the hybrid hasn't tested any other charge. The valence-band top is the perfect cell's highest level, moved by r²SCAN's step from its k-point to the true top, and the gap of 1.8 eV is HSE06's by our DFT code.", "A hybrid can put a charge's structures and spins in another order than r²SCAN+rVV10 does, and tends to favour bonds between anions. So any other one that r²SCAN+rVV10 had relaxed was to be repeated too, if by r²SCAN+rVV10's differences of energy it would come within 0.2 eV of being stable in HSE06, within 0.5 eV at a charge that HSE06 hadn't yet run, or within 0.8 eV where it has more such bonds than r²SCAN+rVV10's choice. That added two runs, at a charge of +1, but none of them changes the stable states.", "As the Fermi level rises through the gap, the defect's charge goes from +2 to 0, then −2. (+2/0) lies 0.37 eV above the valence-band top and 1.47 eV below the conduction-band bottom. It takes more than one electron at once (negative U), and there the charge +1 lies 0.36 eV higher. (0/−2) lies 0.72 eV above the valence-band top and 1.12 eV below the conduction-band bottom. It takes more than one electron at once, but there the charge −1 lies 0.07 eV higher, so near that a negative U isn't shown.", "Counting from the valence-band top, the study from r²SCAN+rVV10's energies, in the same gap, has (+2/−1) unsettled at 0.25 eV; (−1/−2) at 0.86 eV. That study's energy at a charge of −1 isn't plain r²SCAN's, whose self-interaction tends to spread a carrier. The trapped hole's energy is taken from its orbital, as calculated in the same structure without that carrier.", "At a charge of −2, its 4 nearest Se (at first 2.46 Å away) move about 0.15 Å inwards. At a charge of 0, its 4 nearest Se (at first 2.46 Å away) move by 0.1 to 0.6 Å inwards, and two Se have formed a bond of 2.41 Å. At a charge of +2, one Se atom nearby moves 3.1 Å, into the empty site, and then has 3 Se at 2.48 to 2.63 Å.", "With self-interaction taken out, the study in r²SCAN traps a hole 0.86 eV from the valence-band top, at a charge of −1. Methods can differ by half an eV or more on such a carrier, even on one structure.", "At a charge of +2 it has in effect become Se on Zn's site beside a vacancy of Se. No barrier to that change was calculated, so a plain vacancy may persist, with other levels. Only the nearest neighbours are listed, so longer bonds may be left out.", "The remaining notes are on the crystal's structure and ground state.", "Another structure of this formula, one built by analogy in space group I-42d, lies 10 meV per atom below the crystal."]}, "run_times": {"this_property": ["Our DFT code, r²SCAN single point, 2 runs (4 atoms): 8 s (96 k-points) and 8 s (392 k-points) on 4 vCPUs (AMD EPYC).", "Our DFT code, r²SCAN single point with band energies, 3 runs (4 atoms): from 6 s (96 k-points, bands at 3 k-points) to 13 s (245 k-points, bands at 4 k-points) on 4 vCPUs, summing to 28 s.", "Our DFT code, HSE06 single point (4 atoms, 245 k-points): 20 s on 16 vCPUs (AMD EPYC).", "Our DFT code, r²SCAN DFPT Γ-point phonons, permittivity and Born charges with their ground state (4 atoms, 216 k-points, 1,000-point k-mesh for the density and further k-points of its own for the field's response): 3.3 min on 4 vCPUs (Intel Xeon).", "pydefect, finite-size charge corrections, 56 runs: 2 to 4 s each on 4 vCPUs (AMD EPYC), summing to 2.4 min.", "Its runs, timed or not, include those on the perfect crystal, and the semilocal search for the defect's structures."]}}